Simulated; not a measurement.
{"compound": "Cr(thd)2(bipy)", "formula": "C32H46CrN2O4", "g_per_mol": 574.7, "ligands_with_charges_guessed_from_their_bond_lengths": {"thd": "CC(C)(C)C(=O)C=C([O-])C(C)(C)C, bound by 2 O", "bipy": "c1ccnc(c1)-c1ccccn1, bound by 2 N"}, "crystal": "The start is a measured structure (at 173 K, Wen Zhou et al., 2013, doi:10.1021/ic302590g; COD 4334024). As it's used here, it's in Pbcn and is made of molecules, with 4 C32H46CrN2O4 in a primitive cell.", "method": "Plane-wave PAW DFT in VASP 6.6.1, at 520 eV, without spin–orbit coupling. rev-vdW-DF2 relaxed the crystal, with its cell and in its starting symmetry unless a mode at Γ proved clearly unstable, and the free molecule. r²SCAN-D4, r²SCAN+rVV10 and, in all but the dearest crystals, PBE0-D4 are single points on those structures. The compound is taken to stay this crystal and to evaporate whole: melting, other crystal forms, the loss of a ligand and decomposition weren't calculated, so a value doesn't show that it can be sublimed. Each molecule is in a cube that keeps it over 9 Å from its images, with a dipole correction. The crystal's k-mesh is 2×1×1 for its energies, in a primitive cell of 11.8×14.3×18.2 Å, and repeats over at least 10.5 Å for its relaxation. PBE0's exact exchange is cut off at 7 Å in both phases. No larger or smaller molecule was tried in the vapour. Its vibrations weren't calculated, so it has no vapour pressure, and the crystal's stability is untested.", "known_errors": ["In a check against measurements, rev-vdW-DF2 met our marks for enthalpies and temperatures, but missed our mark for changes between like compounds. They're mostly halides, carbonyls, cyclopentadienyls and β-diketonates, with no amide or alkoxide. Some vibrations, single points and gases' shapes were redone after its first scores.", "On 69 measured crystals the enthalpy's mean error was 13% in rev-vdW-DF2, 13% in r²SCAN-D4, 19% in r²SCAN+rVV10 and 11% in PBE0-D4, with biases of +8%, +3%, +17% and +3%. Part of that is the measurements', as two of one compound differ by 13% on average, in the 39 that have several. In rev-vdW-DF2 the change between 92 like pairs was off by 14 kJ/mol (81% of its mean size), with the right sign in 40 of the 53 changes of 10 kJ/mol or more.", "On 29, the kelvins at which a measured pressure is reached were off by 8%, 12%, 8% and 12%, in that order of methods, and the pressures by a mean 1.0, 1.6, 1.0 and 1.7 powers of ten. For the 16 metal-organics, hypothetical packings included, log10 of the calculated pressure over the measured one averaged +1.2, +1.9, +0.1 and +2.4, and 9 M(acac)3's entropies of sublimation were 12 to 20% too high, which r²SCAN+rVV10's high enthalpies offset.", "Hypothetical packings were off by 24% in 25 enthalpies and 15% in 6 temperatures, in rev-vdW-DF2. The worst temperature, ZrBr4's, was off by -44%.", "A second DFT program, our DFT code, repeated 44 early crystals' static energies on the same structures. It differed by a mean 1.5% in r²SCAN+rVV10, but was always lower in rev-vdW-DF2: by 4 to 7% for compounds with carbon, and by up to 18% for halides.", "In small crystals, 680 eV (six tested) or finer grids (five) moved the static energies by 0.6% at most. Another 3 Å on the least vacuum and the mesh's least repeat (eleven) moved them by up to 0.3%, or 2% in SbI3. A larger cell for the vibrations moved six crystals' entropies by up to 1.6%, and their lowest optical modes by up to 7%, but in 39 whose first cell had forces of over 0.04 eV/Å it moved the entropy by up to 6%, and in 17 of those a low mode by 10 to 58%. ", "For a random 30 early molecules of over 35 atoms, a longer search of the gas's shapes, from another seed, gained at most 0.6 kJ/mol (0.3% of the static energy). "], "spin": {"net_unpaired_electrons": "2", "about": "The lowest that was found in r²SCAN, for the molecule in its starting shape. It's held in both phases, with the crystal's molecules parallel.", "others_in_kJ_per_mol_above_it": {"4": 27, "0": 165}}, "sublimation": [{"change": "Cr(thd)2(bipy), crystal → Cr(thd)2(bipy), gas", "static_energy_kJ_per_mol": {"rev-vdW-DF2": 167.2, "r²SCAN-D4": 152.7, "r²SCAN+rVV10": 176.7, "PBE0-D4": 146.6, "range": "30.1 kJ/mol, 19% of their mean size"}, "enthalpy_at_298_K_kJ_per_mol_guessed_as_2RT_less": {"rev-vdW-DF2": 162.3, "r²SCAN-D4": 147.7, "r²SCAN+rVV10": 171.7, "PBE0-D4": 141.6, "range": "30.1 kJ/mol, 19% of their mean size"}}], "parts_of_the_first_static_energy_kJ_per_mol": {"parting_the_rigid_molecules_in_rev-vdW-DF2": 177.8, "their_relaxing_in_the_gas_in_rev-vdW-DF2": -10.6, "the_D4_term_of_r²SCAN-D4": 117.0, "the_D4_term_of_PBE0-D4": 183.5}, "in_rev-vdW-DF2": {"mean_bonds_Å": {"measured": {"Cr–O": 1.974, "Cr–N": 2.002}, "relaxed_crystal": {"Cr–O": 1.969, "Cr–N": 1.992}, "gas": {"Cr–O": 1.956, "Cr–N": 1.99}}, "crystal": {"density_g_per_cm3": 1.249, "short_contacts_between_molecules_Å": {"H···H": 2.12, "C···H": 2.73, "C···C": 3.46}, "space_group": "Pbcn", "hall_symbol": "-P 2n 2ab", "cell_Å_and_degrees": [14.263, 11.809, 18.151, 90.0, 90.0, 90.0], "fractional_sites": "Cr 0.5000 0.8049 0.7500; O 0.4564 0.6876 0.6806; O 0.3793 0.7924 0.8016; N 0.4659 0.9347 0.6852; C 0.4295 0.1277 0.5993; C 0.4189 0.0175 0.5699; C 0.4606 0.1390 0.6711; C 0.3323 0.6134 0.7536; C 0.4372 0.9250 0.6141; C 0.4810 0.0424 0.7135; C 0.3922 0.6126 0.6923; C 0.3279 0.7029 0.8046; C 0.3531 0.5821 0.5609; C 0.4824 0.4696 0.6206; C 0.3143 0.4278 0.6507; C 0.3089 0.7404 0.9386; C 0.1797 0.7886 0.8492; C 0.2119 0.5869 0.8823; C 0.3846 0.5218 0.6321; C 0.2571 0.7026 0.8683; H 0.4142 0.2022 0.5659; H 0.3960 0.0049 0.5132; H 0.4708 0.2231 0.6948; H 0.2832 0.5439 0.7600; H 0.4287 0.8383 0.5941; H 0.4034 0.6486 0.5452; H 0.2834 0.6208 0.5683; H 0.3484 0.5205 0.5153; H 0.4798 0.4062 0.5760; H 0.5342 0.5349 0.6060; H 0.5072 0.4274 0.6712; H 0.3115 0.3665 0.6049; H 0.2429 0.4609 0.6585; H 0.3347 0.3811 0.7007; H 0.3375 0.8264 0.9323; H 0.3677 0.6826 0.9508; H 0.2600 0.7392 0.9856; H 0.2099 0.8719 0.8365; H 0.1310 0.7975 0.8960; H 0.1393 0.7593 0.8011; H 0.2643 0.5233 0.8988; H 0.1728 0.5545 0.8344; H 0.1610 0.5956 0.9277"}, "gas": {"Cr(thd)2(bipy)": {"search": "The learned potential OrbMol-v2 relaxed 24 shaken starts, with any groups turned, and no other isomer tried. DFT relaxed the shape that it has in the crystal's start, and the potential's lowest. They ended within 0.3 kJ/mol.", "ligand_atoms_at_bonding_distance": "Cr has 2 N and 4 O", "dipole_D_in_r²SCAN": 1.42, "structure_Å": "Cr 0.316 0.304 0.177; O -0.927 0.128 -1.310; O -0.985 1.358 1.156; O -0.486 -1.274 1.043; O 1.496 -0.890 -0.850; N 1.268 1.876 -0.573; N 1.741 0.550 1.551; C 2.895 3.906 -1.630; C 3.921 0.915 3.266; C 1.647 3.592 -2.215; C 2.880 0.019 3.597; C 3.297 3.205 -0.509; C 3.838 1.632 2.087; C -2.839 1.142 -0.325; C 0.376 -2.945 -0.414; C 0.883 2.583 -1.667; C 1.825 -0.131 2.720; C 2.474 2.198 0.031; C 2.733 1.460 1.232; C -2.177 0.457 -1.353; C -2.223 1.564 0.870; C -0.443 -2.495 0.633; C 1.314 -2.137 -1.085; C -2.119 0.690 -3.827; C -2.778 -1.494 -2.768; C -4.353 0.457 -2.710; C -2.934 1.445 3.241; C -2.277 3.652 2.220; C -4.460 2.581 1.606; C -0.978 -3.373 2.896; C -2.814 -2.914 1.239; C -1.305 -4.895 0.929; C 3.686 -2.412 -1.788; C 2.047 -4.201 -2.426; C 1.883 -1.931 -3.481; C -2.879 0.041 -2.653; C -2.995 2.312 1.966; C -1.374 -3.441 1.407; C 2.225 -2.698 -2.187; H 3.528 4.687 -2.052; H 4.774 1.046 3.934; H 1.284 4.122 -3.096; H 2.900 -0.558 4.522; H 4.251 3.430 -0.031; H 4.621 2.342 1.818; H -3.890 1.372 -0.461; H 0.321 -3.993 -0.687; H -0.070 2.285 -2.105; H 1.003 -0.822 2.916; H -1.061 0.393 -3.816; H -2.176 1.790 -3.774; H -2.565 0.373 -4.784; H -1.730 -1.820 -2.698; H -3.347 -1.985 -1.962; H -3.193 -1.827 -3.733; H -4.790 0.124 -3.665; H -4.472 1.551 -2.652; H -4.938 -0.002 -1.898; H -1.891 1.244 3.522; H -3.443 0.480 3.084; H -3.433 1.966 4.074; H -1.224 3.483 2.485; H -2.769 4.192 3.044; H -2.309 4.291 1.322; H -5.020 1.647 1.445; H -4.551 3.204 0.702; H -4.945 3.121 2.435; H -1.061 -2.344 3.273; H 0.058 -3.720 3.045; H -1.644 -4.019 3.490; H -2.882 -1.863 1.554; H -3.135 -2.980 0.187; H -3.507 -3.517 1.847; H -1.999 -5.508 1.526; H -0.296 -5.318 1.050; H -1.600 -4.991 -0.128; H 3.837 -1.337 -1.618; H 4.365 -2.745 -2.589; H 3.954 -2.950 -0.864; H 2.281 -4.790 -1.526; H 2.733 -4.526 -3.225; H 1.023 -4.447 -2.748; H 0.840 -2.115 -3.785; H 2.544 -2.263 -4.299; H 2.013 -0.849 -3.335"}}}, "run_times": ["r²SCAN single point on a molecule, to choose its spin, in VASP, 3 runs (85 atoms): 123 to 163 s each on 32 vCPUs (AMD EPYC, Intel Xeon).", "rev-vdW-DF2 relaxation of a crystal and its cell in VASP (340 atoms): 4,983 s on 32 vCPUs (AMD EPYC).", "single points on a crystal, up to r²SCAN+rVV10, in VASP (340 atoms): 6,256 s on 32 vCPUs (AMD EPYC).", "single points on a crystal, up to PBE0, in VASP (340 atoms): 32,251 s on 32 vCPUs (AMD EPYC).", "rev-vdW-DF2 single point on a molecule in its crystal's shape, in VASP (85 atoms): 676 s on 32 vCPUs (AMD EPYC).", "a search of a molecule's shapes, with the learned potential OrbMol-v2 (85 atoms): 208 s on 8 vCPUs (Intel Xeon).", "rev-vdW-DF2 relaxation of a molecule in VASP, 2 runs (85 atoms): 1,778 to 3,488 s each on 32 vCPUs (AMD EPYC).", "single points on a molecule, up to r²SCAN+rVV10, in VASP (85 atoms): 2,284 s on 32 vCPUs (AMD EPYC).", "single points on a molecule, up to PBE0, in VASP (85 atoms): 3,919 s on 32 vCPUs (AMD EPYC)."]}